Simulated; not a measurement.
{"material": "amorphous Si₇₄N₁₇H₉ at 2.413 g/cm³", "family": "covalent amorphous films", "design": {"base": "Si", "second": "H", "second_percent": 9, "third": "N", "third_percent": 17, "fourth": null, "fourth_percent": 0, "packing": 99}, "nominal_atomic_percent": {"H": 9.0, "N": 17.0, "Si": 74.0}, "method": "One cell of this glass, which learned potentials quenched from the melt and DFT then relaxed. One cell's values scatter about the glass's. Springs hindered gas molecules from forming while it was hot, and where there is Si they also hinder any O from bonding to C or H. The density is an input. So fast a quench leaves far more dangling bonds than a real film has, and the composition may really crystallise or unmix. VASP then calculated the cells in r²SCAN+rVV10 at one k-point, without spin. A cell counts as relaxed if no force is over 0.15 eV/Å. A learned potential proposes how the ions follow a strain or a field, and directions in which it slides are pinned. That can leave one cell's modulus a fifth too high. The moduli are Voigt's averages, an upper bound. Neighbours are counted within 0.4 Å of the sum of their covalent radii but not across four-membered rings, and their means are over the atoms other than hydrogen. The mean bond length averages each kind of bond's median, and leaves out bonds to hydrogen. The formation energy is from the elements' crystals and molecules, whose runs had their own cutoff and k-meshes, with no correction. The electrons' responses are plain r²SCAN's. The spectrum is of independent electrons on a finer mesh, with the empty bands raised by HSE06's shift. The index is at 633 nm, from ε∞ in a finite field, with that spectrum's dispersion. A defect's absorption can pull a cell's index below √ε∞.", "check_against_measurements": {"summary": "Against measurements on deposited films, at their measured densities, this method's mean error, and its root-mean-square error in a change, were: Young's modulus 15% high and 31% (9 cases, and 4 with no value); index 31% high and 76% (10 cases, and 7 with no value); dielectric constant κ 4% low and 23% (13 cases, and 1 with no value). Over amorphous materials of all sorts, they were 1% high and 2% for 50 bond lengths, and 1% high and 13% for 53 coordination numbers. The index did no better than predicting no change. No formation energy or thermal conductivity was compared.", "properties": {"Young's modulus": {"bar": "missed, with an error in a change of 31%, against a bar of 22% and 143% for predicting no change", "least_change_taken_as_resolved": "37%"}, "dielectric constant κ": {"bar": "missed, with an error in a change of 23%, against a bar of 15% and 40% for predicting no change", "least_change_taken_as_resolved": "27%"}, "mean bond length": {"bar": "missed, with an error in a change of 2.7% among films, against a bar of 2% and 22% for predicting no change", "least_change_taken_as_resolved": "4%"}, "mean coordination number": {"bar": "missed, with an error in a change of 13% (15% among films), against a bar of 10% and 69% for predicting no change", "least_change_taken_as_resolved": "17%"}}, "failed": {"refractive index": "an error in a change of 76%, against a bar of 3.5% and 18% for predicting no change"}}, "doubts": ["Its gap in r²SCAN is under 0.25 eV on the spectrum's finer mesh, and defect levels often inflate such a cell's ε∞, which here is 15.1."], "atoms_in_the_cell": {"H": 10, "N": 18, "Si": 79}, "density_g_per_cm3": 2.413, "youngs_modulus_gpa": 124.64, "mean_coordination": 3.876, "mean_bond_length_angstrom": 2.198, "formation_energy_ev_per_atom": -0.046, "pressure_gpa": -0.808, "bulk_modulus_gpa": 80.475, "shear_modulus_gpa": 50.183, "electronic_dielectric_constant": 15.128, "hse06_gap_between_levels_at_gamma_ev": 0.573, "failures": [], "structure_from_the_learned_potential": {"cubic_cell_side_angstrom": 11.952, "positions_angstrom": {"H": [[11.531, 4.314, 8.703], [1.143, 7.873, 5.254], [0.346, 11.228, 1.995], [2.82, 3.41, 2.553], [7.086, 8.157, 4.565], [1.17, 5.963, 9.716], [0.788, 5.161, 6.831], [7.616, 0.228, 9.095], [0.443, 7.9, 0.016], [10.203, 5.184, 10.088]], "N": [[6.286, 7.863, 11.783], [3.82, 10.857, 2.587], [4.792, 8.785, 9.717], [0.564, 1.859, 1.782], [10.306, 6.006, 7.182], [9.812, 2.243, 8.58], [9.931, 2.629, 1.125], [11.448, 8.019, 9.144], [3.808, 9.082, 0.351], [8.555, 2.021, 10.69], [8.994, 1.604, 5.988], [10.67, 11.876, 10.141], [1.956, 0.046, 0.064], [2.077, 8.46, 10.011], [11.57, 2.467, 10.878], [11.052, 3.361, 6.265], [5.858, 8.836, 2.406], [1.525, 9.36, 7.382]], "Si": [[8.105, 6.14, 2.291], [6.082, 4.858, 2.359], [5.496, 9.539, 8.326], [9.375, 5.152, 4.072], [10.187, 8.522, 10.25], [0.265, 5.01, 1.288], [5.15, 4.117, 4.459], [2.456, 10.334, 6.24], [0.81, 9.23, 9.009], [8.95, 10.01, 3.073], [7.012, 6.36, 6.814], [5.079, 8.101, 1.025], [5.501, 0.968, 1.009], [10.378, 1.945, 6.982], [1.232, 2.658, 10.202], [3.818, 0.663, 2.626], [9.328, 11.245, 1.17], [8.009, 9.077, 9.208], [10.266, 1.58, 10.106], [2.154, 5.897, 3.73], [8.353, 3.098, 9.16], [3.447, 9.385, 10.617], [9.72, 1.316, 2.303], [6.686, 4.154, 6.192], [2.836, 9.699, 1.646], [11.406, 4.694, 7.289], [3.303, 5.094, 5.55], [0.074, 7.828, 3.263], [4.232, 5.53, 10.679], [7.554, 6.734, 9.05], [7.875, 0.208, 6.17], [3.291, 6.576, 7.393], [5.134, 7.834, 6.674], [9.02, 10.457, 7.557], [11.183, 7.466, 7.529], [10.795, 10.601, 11.384], [0.182, 0.375, 7.086], [11.479, 7.252, 1.006], [11.843, 1.388, 3.384], [4.127, 11.411, 7.578], [4.292, 1.88, 4.733], [2.462, 2.934, 8.223], [6.749, 2.83, 1.495], [1.382, 7.73, 6.722], [2.925, 11.752, 10.562], [11.104, 11.004, 8.665], [8.784, 5.184, 10.551], [4.776, 1.401, 10.767], [8.606, 3.21, 0.143], [7.203, 0.747, 10.434], [0.573, 11.429, 4.907], [2.189, 0.632, 8.48], [10.941, 9.66, 4.312], [2.447, 6.722, 9.663], [6.197, 2.82, 8.01], [2.399, 2.97, 5.831], [7.593, 8.994, 11.602], [7.381, 8.218, 3.098], [9.253, 7.171, 0.149], [7.251, 11.403, 4.004], [2.554, 4.681, 1.768], [0.209, 3.224, 4.891], [11.568, 2.856, 0.666], [7.165, 11.258, 0.307], [5.661, 7.341, 10.24], [7.663, 1.685, 3.286], [4.415, 5.836, 1.051], [3.894, 8.936, 4.999], [4.427, 3.44, 9.476], [2.877, 3.148, 11.726], [9.161, 6.579, 5.939], [11.722, 5.22, 3.595], [2.422, 8.128, 3.315], [8.392, 3.014, 5.029], [0.925, 10.728, 0.711], [5.617, 0.982, 6.614], [9.881, 8.816, 6.162], [5.172, 10.102, 3.435], [2.129, 1.419, 1.142]]}}, "structure_relaxed_by_dft": {"cubic_cell_side_angstrom": 11.952, "positions_angstrom": {"H": [[11.449, 4.267, 8.751], [1.187, 7.854, 5.26], [0.347, 11.216, 2.009], [2.686, 3.45, 2.612], [7.111, 8.192, 4.581], [1.113, 6.031, 9.674], [0.833, 5.14, 7.015], [7.743, 0.091, 9.099], [0.399, 7.91, 0.038], [10.24, 5.194, 10.077]], "N": [[6.304, 7.863, 11.781], [3.811, 10.862, 2.571], [4.792, 8.76, 9.716], [0.51, 1.823, 1.74], [10.34, 6.015, 7.166], [9.811, 2.223, 8.562], [9.868, 2.63, 1.135], [11.423, 8.124, 9.105], [3.842, 9.087, 0.354], [8.514, 1.996, 10.663], [9.029, 1.585, 5.97], [10.666, 11.859, 10.136], [1.941, 0.049, 0.04], [2.079, 8.491, 10.006], [11.484, 2.496, 10.881], [11.08, 3.361, 6.274], [5.88, 8.848, 2.402], [1.55, 9.393, 7.372]], "Si": [[8.086, 6.123, 2.311], [6.058, 4.847, 2.353], [5.504, 9.548, 8.343], [9.391, 5.12, 4.077], [10.173, 8.497, 10.265], [0.254, 4.964, 1.3], [5.138, 4.13, 4.456], [2.502, 10.358, 6.226], [0.837, 9.293, 9.007], [9.003, 9.988, 3.062], [7.01, 6.384, 6.791], [5.101, 8.09, 1.032], [5.457, 0.966, 0.931], [10.408, 1.923, 6.975], [1.007, 3.199, 10.204], [3.796, 0.68, 2.581], [9.34, 11.26, 1.176], [7.935, 9.08, 9.15], [10.24, 1.564, 10.098], [2.238, 5.907, 3.734], [8.338, 3.094, 9.117], [3.465, 9.38, 10.626], [9.683, 1.321, 2.318], [6.692, 4.171, 6.196], [2.838, 9.682, 1.634], [11.399, 4.68, 7.327], [3.291, 5.084, 5.622], [0.144, 7.763, 3.276], [4.208, 5.55, 10.693], [7.558, 6.748, 9.023], [7.894, 0.204, 6.175], [3.302, 6.596, 7.41], [5.142, 7.85, 6.674], [9.062, 10.423, 7.554], [11.204, 7.491, 7.506], [10.804, 10.595, 11.395], [0.239, 0.393, 7.072], [11.482, 7.172, 1.013], [11.825, 1.394, 3.369], [4.171, 11.428, 7.547], [4.295, 1.882, 4.734], [2.434, 2.854, 8.357], [6.712, 2.798, 1.505], [1.406, 7.751, 6.726], [2.923, 11.716, 10.558], [11.146, 11.044, 8.64], [8.8, 5.197, 10.496], [4.876, 1.249, 10.612], [8.549, 3.188, 0.132], [7.242, 0.643, 10.393], [0.586, 11.425, 4.892], [2.274, 0.568, 8.465], [10.999, 9.627, 4.309], [2.42, 6.748, 9.662], [6.157, 2.884, 8.034], [2.415, 2.95, 5.93], [7.612, 8.998, 11.593], [7.399, 8.228, 3.11], [9.211, 7.087, 0.197], [7.283, 11.383, 4.004], [2.514, 4.668, 1.73], [0.261, 3.227, 4.905], [11.502, 2.86, 0.663], [7.166, 11.263, 0.325], [5.664, 7.309, 10.245], [7.63, 1.665, 3.3], [4.389, 5.851, 1.072], [3.927, 8.969, 5.006], [4.379, 3.381, 9.633], [2.734, 3.214, 11.661], [9.162, 6.568, 5.927], [11.731, 5.2, 3.601], [2.523, 8.114, 3.317], [8.396, 3.005, 5.025], [0.935, 10.725, 0.716], [5.651, 1.028, 6.623], [9.889, 8.795, 6.123], [5.182, 10.12, 3.421], [2.082, 1.444, 1.081]]}}, "run_times": ["melt and quenches on learned NEPs in LAMMPS, and an anneal on PET-MAD-S 1.6, 6 runs (107 to 108 atoms): 4,095 to 4,247 s each on 4 vCPUs (AMD EPYC).", "r²SCAN+rVV10 relaxation in VASP, 6 runs (107 to 108 atoms): 422 to 1,215 s each on 16 vCPUs (AMD EPYC).", "r²SCAN response to a field in VASP, 3 runs (107 to 108 atoms): 2,079 to 2,727 s each on 16 vCPUs (AMD EPYC).", "r²SCAN+rVV10 force constants in VASP, 3 runs (107 to 108 atoms): 641 to 907 s each on 16 vCPUs (AMD EPYC).", "r²SCAN+rVV10 elastic constants in VASP, 6 runs (107 to 108 atoms): 747 to 1,265 s each on 16 vCPUs (AMD EPYC, Intel Xeon).", "HSE06 levels in VASP, 4 runs (107 to 108 atoms): 103 to 135 s each on 16 vCPUs (AMD EPYC).", "r²SCAN optical spectrum in VASP, 4 runs (107 to 108 atoms): 619 to 720 s each on 16 vCPUs (AMD EPYC).", "r²SCAN response to a field in VASP, with no result: 84 s on 16 vCPUs (AMD EPYC)."]}